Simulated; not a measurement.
{"formula": "C6H7NO2S", "space_group": "Pc", "property": "point defect", "of": {"defect": "H vacancy", "site": ["H", "2a", 0.9294, 0.1362, 0.5303]}, "method": {"name": "DD-RSH-CAM supercell at one k-point, with the atoms held where r²SCAN+rVV10 left them after a search in PBEsol, and corrected for its size", "program": "VASP 6.6.1, with our DFT code for the band gap and the permittivities, and pydefect 0.10.1 for the correction"}, "notes": ["The remaining notes are on the crystal's structure and ground state.", "In a crystal of molecules, the gap in r²SCAN+rVV10 was typically 35 to 45% narrower than by G₀W₀ in our tests."], "caution": "Some of these results are doubtful; see the notes after them.", "values": {"host_band_gap_eV": 6.59, "stable_charges": [1, 0, -1], "transition_levels": [{"charges": "+1/0", "above_valence_band_eV": 0.57, "below_conduction_band_eV": 6.02}, {"charges": "0/-1", "above_valence_band_eV": 4.53, "below_conduction_band_eV": 2.07}]}, "structure": {"cell": {"a": 8.065, "b": 4.902, "c": 8.644, "beta": 108.08}, "sites": [["C", "2a", 0, 0.0329, 0], ["C", "2a", 0.0053, 0.4161, 0.8229], ["C", "2a", 0.1729, 0.0831, 0.0884], ["C", "2a", 0.1783, 0.4634, 0.9124], ["C", "2a", 0.2614, 0.2991, 0.0449], ["C", "2a", 0.918, 0.2006, 0.8684], ["H", "2a", 0.2486, 0.3701, 0.379], ["H", "2a", 0.2391, 0.0484, 0.6898], ["H", "2a", 0.3959, 0.3391, 0.1143], ["H", "2a", 0.5999, 0.4838, 0.8774], ["H", "2a", 0.5978, 0.1863, 0.974], ["H", "2a", 0.9294, 0.1362, 0.5303], ["H", "2a", 0.9385, 0.4559, 0.2203], ["O", "2a", 0.6532, 0.275, 0.607], ["O", "2a", 0.6674, 0.152, 0.2632], ["N", "2a", 0.5797, 0.2784, 0.8643], ["S", "2a", 0.6962, 0.1388, 0.7622]], "relaxed_in": "r²SCAN+rVV10", "starting_structure": "a measured one from the Crystallography Open Database"}, "ground_state": {"method": "r²SCAN+rVV10", "program": "our DFT code", "energy_above_hull_meV_per_atom": 222, "magnetic_order": "none"}, "notes_on_the_results": {"notes": ["Charges from +3 to −1 were calculated, in a supercell of 68 atoms whose images lie 9.4 Å apart. There, at one mean-value k-point, away from Γ, VASP relaxed ten defect structures with PBEsol, and then, with r²SCAN+rVV10, the best at each charge that the defect held. A relaxation stops, often at its first step in the second functional, once it is predicted to gain under 4 meV more in the first or 8 meV in the second, and that gain is counted. One that runs out of steps may have up to 50 meV left. The size correction (after Kumagai and Oba) uses a static permittivity of 3.2 to 4.6 by axis. Of two sites it is on the one that is lowest at a charge of +1, by 0.57 eV in PBEsol. Its other charges were started only there, and on another site its levels may differ. Of the seven sites that H has, only three were calculated.", "VASP then ran DD-RSH-CAM on three of the defect's structures and on the perfect cell, with the atoms held. Those are the states that were stable in r²SCAN or might become so, and the hybrid hasn't tested any other charge. The valence-band top is the perfect cell's highest level, moved by r²SCAN's step from its k-point to the true top, and the gap of 6.6 eV is DD-RSH-CAM's by our DFT code. DD-RSH-CAM's share of exact exchange falls from 100% at short range to 36% at long range, which is the inverse of the crystal's electronic permittivity, and is half way between at 0.4 Å.", "As the Fermi level rises through the gap, the defect's charge goes from +1 to 0, then −1. (+1/0) lies 0.57 eV above the valence-band top and 6.02 eV below the conduction-band bottom. (0/−1) lies 4.53 eV above the valence-band top and 2.07 eV below the conduction-band bottom.", "Counting from the valence-band top, the study from r²SCAN+rVV10's energies, in HSE06's gap of 4.9 eV, has (+1/0) at 0.09 eV; (0/−1) at 3.59 eV. That puts (+1/0) 4.83 eV and (0/−1) 1.33 eV below HSE06's conduction-band bottom.", "At a charge of +1, its nearest C (at first 1.08 Å away) moves about 0.3 Å outwards. At a charge of 0, with one unpaired electron and 68% of the atoms' spin on one C, its nearest C (at first 1.08 Å away) moves about 0.05 Å outwards. At a charge of −1, its nearest C (at first 1.08 Å away) moves by under 0.05 Å on average.", "It didn't settle on every site, so a lower one may have been missed.", "In the study in r²SCAN, the last hole at a charge of +1 is bound hardly more deeply, if at all, than one that traps itself in the perfect crystal, which gains 0.33 eV with its self-interaction avoided. So it may belong or pass to the host, and that charge may not be stable. In our tests on nine oxides of Zn, Cd or main-group metals, DD-RSH-CAM's gap was always wider than the measured one, by 0.7 eV on average. So this gap may be too wide, and levels may lie nearer one edge or both than is given.", "The remaining notes are on the crystal's structure and ground state.", "The crystal's relaxation moved far from the starting structure.", "Its volume ends 8% smaller and its cell's b ends 11% shorter than in the measured structure from which it began. The calculation leaves out thermal and zero-point expansion.", "Another structure of this formula, a measured one (COD 2018597) in space group P2_1/c, made of separate C₆H₇O₂NS molecules whose atoms are bonded differently, lies 58 meV per atom below the crystal."], "on_the_method": {"known_error": "This sort of defect wasn't checked systematically, but donors' levels deeper than 0.1 eV were 0.4 eV from measured ones on average, and anion vacancies' 0.2 eV."}}, "run_times": {"this_property": ["Our DFT code, r²SCAN DFPT permittivity and Born charges with their ground state (34 atoms, 32 k-points, further k-points of its own for the field's response): 25 s on 16 vCPUs (Intel Xeon).", "Our DFT code, RPA@r²SCAN dielectric matrix at one q-point with its ground state (34 atoms, 2 k-points, 1,355 empty bands, 150 eV screening cutoff): 51 s on 16 vCPUs (Intel Xeon).", "Our DFT code, DD-RSH-CAM single point (34 atoms, 16 k-points): 62 s on 16 vCPUs (Intel Xeon).", "Our DFT code, DD-RSH-CAM's screened stand-in single point with band energies (34 atoms, 16 k-points, bands at 3 k-points): 1.9 min on 16 vCPUs (Intel Xeon).", "Our DFT code, r²SCAN single point (34 atoms, 32 k-points): 18 s on 4 vCPUs (Intel Xeon).", "Our DFT code, r²SCAN single point (34 atoms, 120 k-points): 14 s on 16 vCPUs (Intel Xeon).", "Our DFT code, r²SCAN single point with band energies, 4 runs (34 atoms): from 10 s (54 k-points, bands at 4 k-points) to 28 s (32 k-points, bands at 90 k-points) on 16 vCPUs (Intel Xeon), summing to 68 s.", "Our DFT code, HSE06 single point with band energies (34 atoms, 16 k-points, bands at 3 k-points): 93 s on 16 vCPUs (Intel Xeon).", "Our DFT code, r²SCAN DFPT Γ-point phonons, permittivity and Born charges with their ground state (34 atoms, 32 k-points, further k-points of its own for the field's response): 2.0 min on 16 vCPUs (Intel Xeon).", "pydefect, finite-size charge corrections, 10 runs: 2 to 3 s each on 4 vCPUs, summing to 21 s.", "Its runs, timed or not, include those on the perfect crystal, and the semilocal search for the defect's structures."]}}